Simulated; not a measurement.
{"formula": "Sr3Cr2O8", "space_group": "C2", "property": "relaxed structure and ground state", "method": {"name": "r²SCAN+U (U = 1 eV on Cr)", "program": "dft", "in_general": "The crystal is relaxed with density functional theory in a plane-wave PAW code, using r²SCAN+U, with spin. That is r²SCAN, a meta-GGA functional, with Dudarev's U of 1.4 eV on Ti, 1 eV on V, 1 eV on Cr, 1.7 eV on Mn, 2.5 eV on Fe, 2.3 eV on Co, 2.4 eV on Ni, 2.7 eV on Mo and 3 eV on W. DFT starts from a learned potential's guess (PET-MAD or PET-OMat) where that lies near the starting structure, and from the starting structure too where the guess goes far. A few collinear magnetic orders are tried wherever a moment survives, and the relaxation keeps the starting symmetry unless such an order, or an order of the orbitals, lowers it. All this is at 0 K, for perfectly ordered crystals, without zero-point energy, spin–orbit coupling or long-range dispersion forces. Each U acts on the metal's d orbitals, made orthogonal to its neighbours' orbitals. Shinagawa et al. fitted the values to oxides' enthalpies and cathodes' voltages (2026, arXiv:2611.35542), and we refitted V's and Fe's to measured enthalpies, since theirs act on other orbitals and are too strong on these. With a U the d electrons can settle in several states. So where a magnetic ion's electrons have a choice of orbitals, or a magnet has little or no gap, the DFT code searches for the lowest state within the cell. Where its orbitals have less symmetry than the crystal, the atoms are free to follow. Bonding puts some charge into orbitals that are formally empty, most often under 0.4 of an electron for each orbital and spin, but up to about 0.75 in those that point at the anions around trivalent or tetravalent Mn or Ni. So a d shell's printed occupations add up to more than its ion's count, by about 0.3 for a divalent ion in an oxide, 1 for a trivalent one, 2 for a tetravalent one, and 2 to 4.5 where it is formally empty.", "caveats": ["The reference energies of O₂, F₂, Cl₂ and each metal with a U, and most values of U, were fitted to measured formation enthalpies, which may have included this crystal's."]}, "caution": "Some of these results are doubtful; see the notes after them.", "values": {"volume_Å3_per_atom": 13.84, "density_g_per_cm3": 4.57, "formation_energy_eV_per_atom": -2.668, "band_gap_eV": 0.5, "least_direct_gap_eV": 0.56, "magnetic_order": "ferromagnetic", "net_spin_moment_μB_per_formula_unit": 2.0, "largest_atomic_spin_moment_μB": 0.77}, "structure": {"cell": {"a": 9.632, "b": 5.56, "c": 7.44, "beta": 115.4}, "sites": [["Sr", "2a", 0, 0, 0], ["Sr", "4c", 0.203, 0.9638, 0.6097], ["Cr", "4c", 0.0943, 0.4646, 0.783], ["O", "4c", 0.0129, 0.718, 0.2978], ["O", "4c", 0.0219, 0.2218, 0.3136], ["O", "4c", 0.175, 0.4201, 0.0302], ["O", "4c", 0.2312, 0.4673, 0.6955]], "relaxed_in": "r²SCAN+U (U = 1 eV on Cr)", "starting_structure": "a measured one from the Crystallography Open Database", "before_relaxation": {"space_group": "R-3m", "cell": {"a": 5.562, "c": 20.221}, "sites": [["Sr", "3a", 0, 0, 0], ["Sr", "6c", 0, 0, 0.203], ["Cr", "6c", 0, 0, 0.405], ["O", "6c", 0, 0, 0.323], ["O", "18h", 0.164, 0.836, 0.103]]}}, "measured": ["Measured at an unlisted temperature, in space group R-3m: a = 5.562 Å and c = 20.221 Å (Cuno and Müller-Buschbaum, Zeitschrift für anorganische und allgemeine Chemie, 1989; COD 2002131). The relaxed volume is 0.3% smaller. The relaxed crystal is less symmetric than the measured one: its cell's shape differs by strains of up to 0.2%, and its atoms are displaced by up to 0.24 Å."], "notes_on_the_results": {"notes": ["Relaxed Sr₃Cr₂O₈: space group C2, 13 atoms in the primitive cell, 13.84 Å³ per atom, 4.57 g/cm³", "The crystal began in space group R-3m with 13 atoms in the primitive cell, and lost some of that symmetry.", "Neighbours: Sr1 has 10 O (8 at 2.57 to 2.83 and 2 at 3.26 Å) [2 more O at 3.60 Å]. Sr2 has 10 O at 2.43 to 2.89 Å. Cr has 4 O (1 at 1.68 and 3 at 1.70 Å) [CrO₄ tetrahedron, angles 105 to 116°]. O1, O2 and O4 have 1 Cr at 1.70 Å and 4 Sr at 2.57 to 2.89 Å. O3 has 1 Cr at 1.68 Å and 3 Sr (1 at 2.43, 1 at 2.83 and 1 at 3.26 Å). The shortest Sr–Cr distance is 3.37 Å, Sr–Sr 3.53 Å and Cr–Cr 3.80 Å.", "Formation energy: −2.668 eV per atom, from fcc Sr (space group Fm-3m, ferromagnetic in r²SCAN, unlike the real metal; the moments lower it by about 8 meV per atom), Cr's fitted energy and O₂'s fitted energy.", "Magnetism: ferromagnetic, with a net moment of 2.00 μB per formula unit (μ₀M = 0.130 T). The moments within atomic spheres, whose radii are about 0.4 of each atom's shortest bond and so grow with it, are Cr 0.77 μB.", "This is the lowest state found from 11 collinear starts. On the structure relaxed from parallel spins, rougher runs with fewer k-points give the states these energies in meV per Cr, by the share of Cr–Cr pairs that are opposed: parallel, 0; none at 3.80 Å and 1/3 at 4.34 Å, +1.0; none at 3.80 Å and 2/3 at 4.34 Å, +1.6; none at 3.80 Å and all at 4.34 Å, +2.0; all at 3.80 Å and none at 4.34 Å, +5.6. With the full k-points, and relaxed only where that promised a gain, the best other state lies 1.1 meV per Cr higher. The list leaves out further states, from +5.9 up.", "Occupations of the d shells' natural orbitals, out of 1 for each spin, with U = 1 eV on Cr: Cr, majority 0.96, 0.44, 0.43, 0.42, 0.38 and minority 0.39, 0.38, 0.36, 0.33, 0.27.", "These electrons may settle in several states, and this is the lowest that a search found in this cell. Their orbitals have less symmetry than the starting structure, and the atoms were free to follow. A run that starts from free atoms' orbitals, with high parallel spins, ends instead in a metal. That lies 12 meV per atom above the lowest state that a search of the orbitals finds, with both on a starting guess that a learned potential had relaxed and DFT hadn't.", "Band gap (r²SCAN+U): 0.50 eV, indirect, from the zone-boundary point k = (0.5, 0.5, 0) to a point near k = (0.39, 0.25, 0.36). Both edges belong to the majority spin. The least direct gap within one spin is 0.56 eV, at a point near k = (0.48, 0.4, 0.31). Here k is in the reciprocal axes of the conventional cell."]}, "run_times": {"this_calculation": ["r²SCAN+U single point, 13 runs (13 atoms): from 14 s (4×4×4 k-mesh, spin-polarised) to 43 s (96 k-points, spin-polarised, light settings) on 4 vCPUs, summing to 5.6 min.", "r²SCAN+U single point, 13 runs (spin-polarised): from 18 s (26 atoms, 36 k-points, light settings) to 3.0 min (52 atoms, 24 k-points, light settings) on 16 vCPUs, summing to 10 min.", "r²SCAN+U search for the lowest filling of the orbitals, 3 runs (13 atoms, 16 k-points, spin-polarised, light settings): 18 s to 1.9 min each on 4 vCPUs (AMD EPYC), summing to 3.2 min.", "r²SCAN+U relaxation, 2 runs (13 atoms, spin-polarised): 85 s (108 k-points, 8 steps) and 3.0 min (128 k-points, 13 steps) on 16 vCPUs (AMD EPYC).", "r²SCAN+U single point with band energies, 2 runs (13 atoms, 240 k-points, spin-polarised): 32 s (bands at 52 k-points) and 42 s (bands at 189 k-points) on 16 vCPUs (AMD EPYC).", "Together these used 4.8 vCPU-hours."]}}